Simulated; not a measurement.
{"property": "migration barrier, by several methods", "host": "GaN", "host_structure": "wurtzite", "defect": "interstitial Na", "charge": 1, "unpaired_electrons": 0, "definition": "The highest point of the lowest path that was found on which the guest can travel without end in at least one direction, counted from the defect's lowest form (a form is a relaxed local minimum), at a fixed charge and spin. As for diffusion in equilibrium, the path needn't pass through that form, though a guest that starts there has to get out of it first. The guest may take a host atom's site while that atom stays beside it (within 3.3 Å for the lowest form, unless the path has a lower one, and about 4.7 Å on the way, or 0.3 Å more in the larger cell). It leaves out the energy to form the defect, and any trapping at others. That path is r²SCAN's, for travel along [0 0 1]. Only this charge was tried. It needn't be the stable one at a given Fermi level.", "in_every_method": "The structures are r²SCAN's, in fixed supercells on the host's r²SCAN lattice, and the other methods' values are at those. A method shares the doubts of those that it builds on. There is no zero-point, thermal or spin–orbit term, and the two functionals have no added dispersion term. The values are for supercells with no spin polarisation, and a state with opposite moments on two parts of the defect can be lower. A charged cell has a uniform background, and no correction, which would nearly cancel in a barrier.", "check_against_measurements": "Only the two functionals were set against measurements of anything like this defect. The search can miss a lower form or path, which no later method would mend, and a measured barrier can include trapping or be along a harder direction.", "methods": [{"method": "r²SCAN", "program": "dft", "how": "Plane-wave PAW DFT, on the host's r²SCAN lattice, with the supercell fixed and all atoms free. Forms were relaxed from many starts and joined by climbing-image elastic bands, in r²SCAN at 420 eV, in 96 sites with one mean-value k-point. The search then went on from its low forms and hops in 300 sites with one mean-value k-point. In all it took 47 relaxations and 19 bands in r²SCAN. r²SCAN's barrier is from single points on the deciding structures, at 520 eV with 2×2×2 k-points. Those runs were made earlier, and aren't among the times below.", "known_error": "It missed 10 loosely measured barriers of interstitials, most in nitrides, by 0.43 eV on average (at worst 1.15 too low).", "barrier_eV": 2.48}, {"method": "HSE06", "program": "dft", "how": "r²SCAN's value, plus the change from r²SCAN to HSE06 in self-consistent single points, in 96 sites at 520 eV with one mean-value k-point.", "known_error": "With its own structures it did about as well as r²SCAN on those.", "barrier_eV": 2.5}, {"method": "RPA+ on r²SCAN's orbitals", "program": "dft", "how": "r²SCAN's value, plus the change from r²SCAN to exact exchange with random-phase correlation and a local short-range correction, evaluated once on r²SCAN's orbitals. That is for the whole cell of 96 sites at 500 eV, without the cores' correlation, at the one k-point (½, ½, 0).", "known_error": "It wasn't checked on this sort of defect, and was no nearer than r²SCAN to other guests' measured barriers. Another k-point moved its change by up to 0.24 eV in a test with a small gap, and by 0.03 or less in four others.", "barrier_eV": 2.54, "each_run_with_its_scf": ["32.3 minutes on 32 vCPUs, with 28 GiB", "36.4 minutes on 32 vCPUs, with 28 GiB"]}, {"method": "RPA+ on HSE06's orbitals", "program": "dft", "how": "HSE06's value, plus the change from HSE06 to exact exchange with random-phase correlation and a local short-range correction, evaluated once on HSE06's orbitals. That is for the whole cell of 96 sites at 500 eV, without the cores' correlation, at the one k-point (½, ½, 0).", "known_error": "It wasn't checked on this sort of defect, and was no nearer than r²SCAN to other guests' measured barriers. Other k-points moved its change by up to 0.05 eV in five hops in Si and Ge.", "barrier_eV": 2.54, "each_run_with_its_scf": ["37.2 minutes on 32 vCPUs, with 36 GiB", "36.0 minutes on 32 vCPUs, with 36 GiB"]}, {"method": "CCSD(T) embedded in RPA+", "program": "dft", "how": "The value in RPA+ on HSE06's orbitals, plus the change when coupled cluster with singles, doubles and perturbative triples replaces it for 86 electrons on and around 1 Na, 6 N and 3 Ga, in the same cell and at the same k-point. It keeps about 8 to 11 virtual natural orbitals for each occupied one, with an MP2 correction for more. The rest of the crystal stays in RPA+.", "known_error": "It wasn't checked on this sort of defect, and was no nearer than r²SCAN to other guests' measured barriers. A larger region or more virtual orbitals moved it by up to 0.03 eV in five simple closed-shell hops.", "barrier_eV": 2.58, "each_run_with_its_scf_and_rpa": ["74.0 minutes on 60 vCPUs, with 50 GiB", "125.8 minutes on 60 vCPUs, with 50 GiB"]}], "warnings_in_those_runs": {"correlation_precision": "With these settings, the correlated method runs partly below double precision."}, "structures": {"about": "r²SCAN's places in the smaller cell, in Å, of the atoms near the change, at the minimum and then at the saddle, where like atoms are paired by nearness. The saddle needn't lie beside the minimum, so the arrows needn't show a single hop, and an atom's periodic image may be nearer to the guest than the place that is shown. A star marks CCSD(T)'s region.", "unit_cell_ang": [[3.183, 0.0, 0.0], [-1.591, 2.757, 0.0], [0.0, 0.0, 5.183]], "supercell_ang": [[0.0, 0.0, -10.367], [9.549, -5.513, 0.0], [-9.549, -5.513, 0.0]], "atoms": ["Na* 0.00 0.00 0.00 → 0.00 0.00 -1.29", "N* 0.00 -1.82 -1.55 → 0.00 -1.96 -1.56", "N* 1.57 0.91 -1.55 → 1.70 0.98 -1.56", "N* -1.57 0.91 -1.55 → -1.70 0.98 -1.56", "N* 1.62 -0.94 1.02 → 1.61 -0.93 1.02", "N* 0.00 1.87 1.02 → 0.00 1.86 1.02", "N* -1.62 -0.94 1.02 → -1.61 -0.93 1.02", "Ga* 1.76 -1.01 -1.03 → 1.86 -1.07 -0.87", "Ga* -1.76 -1.01 -1.03 → -1.86 -1.07 -0.87", "Ga* 0.00 2.03 -1.03 → 0.00 2.15 -0.87", "Ga 0.00 -1.90 1.72 → 0.00 -1.86 1.65", "Ga 1.65 0.95 1.71 → 1.61 0.93 1.65", "Ga -1.65 0.95 1.72 → -1.61 0.93 1.65", "Ga 0.00 -1.84 -3.52 → 0.00 -1.88 -3.53", "Ga 1.59 0.92 -3.52 → 1.63 0.94 -3.53", "Ga -1.60 0.92 -3.52 → -1.63 0.94 -3.53"]}, "run_times": ["r²SCAN single point, in the DFT code, 2 runs (97 atoms): 11 to 13 s each on 16 vCPUs (AMD EPYC).", "HSE06 single point, in the DFT code, 2 runs (97 atoms): 60 to 68 s each on 16 vCPUs (AMD EPYC).", "RPA+ single point on r²SCAN's orbitals, in the DFT code, 2 runs (97 atoms): 1,942 to 2,188 s each on 32 vCPUs (AMD EPYC).", "RPA+ single point on HSE06's orbitals, in the DFT code, 2 runs (97 atoms): 2,164 to 2,233 s each on 32 vCPUs (AMD EPYC).", "CCSD(T) within RPA+ single point on HSE06's orbitals, in the DFT code, 2 runs (97 atoms): 4,441 to 7,547 s each on 60 vCPUs (AMD EPYC, Intel Xeon)."]}